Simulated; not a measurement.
{"formula": "Ni8Zn2Sn", "space_group": "C2/m", "property": "Mössbauer parameters", "of": {"nucleus": "119Sn"}, "method": {"name": "r²SCAN", "program": "dft", "known_error": "In our tests its isomer shifts missed 27 measured ones by 0.12 mm/s on average, and its splittings were typically a quarter off, and too large for tin(II)."}, "notes": ["The parameters are for atoms at rest. Velocities are for the γ ray of 23.87 keV. The splitting has the sign of eQVzz, for the excited level's tabulated quadrupole moment Q of −132 mb (Stone, IAEA, INDC(NDS)-0833, 2021).", "The hyperfine field rests on the calculated magnetic order, leaves out its orbital and dipolar parts, and isn't given as a value. At Sb in Pd₂MnSb it was 15% too large (Phys. Rev. C 13, OSTI 7362589).", "The isomer shift is against CaSnO₃ or SnO₂, from the density at the nucleus by a straight line that is fitted to the measured shifts of 27 sites. How well it ranks similar crystals hasn't been tested.", "Spin–orbit coupling is left out, which can move the gradients at and beside Sn. In our tests it moved some heavy elements' by next to nothing, and Bi's in Bi₂Se₃ by over half.", "The gradients are those of the magnetic state, whose order, uneven filling of the orbitals or slight distortion can give a site a gradient or an asymmetry that the structure's symmetry forbids.", "Where the asymmetry is near 1, the signs and Vzz's axis say little."], "caution": "The crystal's structure or ground state is in some doubt; see the notes after the results.", "structure": {"cell": {"a": 12.899, "b": 3.64, "c": 5.656, "beta": 105.31}, "sites": [["Ni", "4i", 0.0919, 0, 0.4656], ["Ni", "4i", 0.1845, 0, 0.9109], ["Ni", "4i", 0.3585, 0, 0.8084], ["Ni", "4i", 0.4544, 0, 0.2849], ["Zn", "4i", 0.2746, 0, 0.3561], ["Sn", "2a", 0, 0, 0]], "relaxed_in": "r²SCAN", "starting_structure": "a calculated one from the Alexandria database"}, "values": {"sites": {"Sn": {"isomer_shift_mm_per_s": 1.3, "quadrupole_splitting_mm_per_s": 0.19, "Vzz_1e21_V_per_m2": -2.09, "asymmetry": 0.86, "Vzz_axis": "at 13° to its shortest bond (to Ni)", "contact_hyperfine_field_T": null}}}, "ground_state": {"method": "r²SCAN", "program": "dft", "energy_above_hull_meV_per_atom": 46, "magnetic_order": "ferromagnetic", "kind_of_order_is_decided_in_this_method": false}, "notes_on_the_results": {"notes": ["At Sn the calculation gives a contact hyperfine field of +2.3 T, counted as positive along the crystal's net spin moment.", "By Löwdin's projections, Sn's valence shell holds 1.43 s and 3.24 p electrons, of which the p orbital along the axis of Vzz holds 1.10 electrons, and the two across it 1.07 each on average. These counts move charge from anions to cations, so they compare only between sites with like neighbours, and to about 0.03 electron. In our tests an imbalance of under 0.2 electron followed the gradient poorly. In a few test crystals an s electron was worth about +3.6 mm/s of shift, and a p electron −0.4.", "The remaining notes are on the crystal's structure and ground state.", "The magnetic order is undecided, since the lowest states are too close to rank with confidence. DFT often gives a metal weak moments that the real one lacks, so this one's may not be real."]}, "run_times": {"this_property": ["r²SCAN single point with electric field gradients, 2 runs (11 atoms, spin-polarised): 71 s (800 k-points) and 2.5 min (1,440 k-points) on 16 vCPUs (AMD EPYC).", "r²SCAN single point (11 atoms, 864 k-points, spin-polarised): 1.8 min on 16 vCPUs (AMD EPYC).", "Together these used 89 vCPU-minutes."]}}